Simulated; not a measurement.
{"formula": "SrIn2O4", "space_group": "Pnma", "property": "an insulator's optical gap, which is its quasiparticle gap less the exciton's binding", "method": {"name": "G₀W₀ with the Bethe–Salpeter equation, starting from the crystal as relaxed in r²SCAN", "program": "dft", "as_run": ["Optical gap by G₀W₀ and the Bethe–Salpeter equation, in the DFT code, from r²SCAN's states on its structure from r²SCAN. Spin–orbit coupling, phonons and the ions' screening are left out."], "by_quantity": ["optical gap: G₀W₀ and the Bethe–Salpeter equation, for the lowest exciton, which may be dark or indirect"], "in_general": "The lowest singlet exciton's binding energy is taken off G₀W₀'s gap from r²SCAN, which copper can make 1 eV too low. Spin–orbit coupling, phonons and the ions' screening are left out. The result missed 45 measured optical gaps above 3 eV by 0.4 eV on average, against HSE06's 0.8. It was 0.3 eV too high in d⁰ and f⁰ oxides under 5 eV, probably partly because our basis is incomplete, and averaged 0.3 too low above 5 eV. The DFT code calculates the quasiparticle levels and solves the equation. Our own scripts extrapolate both in k-points and basis, subtract the binding from the gap, and use the Wannier–Mott formula for an exciton that is too wide.", "caveats": ["No parameter was fitted to measurement, but r²SCAN is G₀W₀'s usual start here because it came nearest to measured gaps in tests, which may have included this crystal."]}, "notes": ["Optical gap by G₀W₀ and the Bethe–Salpeter equation, in the DFT code, from r²SCAN's states on its structure from r²SCAN. Spin–orbit coupling, phonons and the ions' screening are left out."], "values": {"optical_gap_by_G₀W₀_and_the_Bethe–Salpeter_equation_in_eV": 3.64, "energy_of_the_lowest_direct_exciton_by_G₀W₀_and_the_Bethe–Salpeter_equation_in_eV": 3.69, "excess_of_the_least_direct_gap_over_the_band_gap_by_G₀W₀_before_the_exciton_in_eV": 0.05, "binding_energy_of_the_exciton_that_the_optical_gap_counts_in_eV": 0.22, "band_gap_by_G₀W₀_before_the_exciton_in_eV": 3.86, "is_found_to_have_a_dark_or_weak_lowest_exciton_with_no_bright_line_within_0.4_eV_(counted_as_no_if_its_brightness_isn't_calculated)": false}, "structure": {"cell": {"a": 9.85, "b": 3.276, "c": 11.531}, "sites": [["Sr", "4c", 0.2442, 0.25, 0.1526], ["In", "4c", 0.0695, 0.25, 0.3887], ["In", "4c", 0.0812, 0.25, 0.8939], ["O", "4c", 0.0805, 0.25, 0.5745], ["O", "4c", 0.2933, 0.25, 0.8334], ["O", "4c", 0.3792, 0.25, 0.5211], ["O", "4c", 0.4773, 0.25, 0.2828]], "relaxed_in": "r²SCAN", "starting_structure": "a measured one from the Crystallography Open Database"}, "notes_on_the_results": {"notes": ["Band gap by G₀W₀: 3.86 eV, indirect, from a point near k = (0, 0.19, 0.41) to Γ. The least direct gap is 3.91 eV, at Γ. Other k-points, in another valley or along a flat band, lie so near an edge in energy that whether the gap is direct is too close to tell. Taken at face value, the valence band is 0.02 eV lower at a point near k = (0, 0.32, 0) than at a point near k = (0, 0.19, 0.41). Here k is in the reciprocal axes of the conventional cell.", "On r²SCAN's bands, all moved by one shift, the equation binds the lowest singlet exciton by 0.23 eV below the least direct gap, with an electronic permittivity of 3.87 in the random-phase approximation, after numerical corrections to the 0.26 and 0.24 eV that meshes of 208 and 320 k-points give. G₀W₀'s own levels, by a run on a coarse mesh, hardly change that.", "The lowest singlet is dark, with an oscillator strength under 0.0001 per nm³. It sets the optical gap all the same, since it can still absorb a little, by itself or with a phonon. The first bright line lies about 176 meV above it.", "Optical gap: 3.64 eV, with a numerical error of about 0.07 eV. The binding energy is taken off the band gap, which lies a little under the least direct one.", "Spin–orbit coupling changes r²SCAN's gap by under 0.02 eV, which isn't included."], "on_the_method": {"uncertainty_of_the_calculation": {"optical gap": "0.07 eV"}}}, "run_times": {"this_calculation": ["G₀W₀@r²SCAN quasiparticle energies with their ground state, 3 runs (28 atoms): from 28 s (3 k-points, 965 bands, 100 eV screening cutoff) to 63 s (6 k-points, 965 bands, 100 eV screening cutoff) on 4 vCPUs (AMD EPYC), summing to 2.4 min.", "G₀W₀@r²SCAN quasiparticle energies with their ground state, 2 runs (28 atoms): 35 s (3 k-points, 1,943 bands, 165 eV screening cutoff) and 49 s (12 k-points, 965 bands, 100 eV screening cutoff) on 16 vCPUs (AMD EPYC).", "G₀W₀@r²SCAN quasiparticle energies with their ground state (28 atoms, 3 k-points, 3,694 bands, 260 eV screening cutoff): 1.8 min on 60 vCPUs (Intel Xeon).", "r²SCAN single point with band energies, 2 runs (28 atoms, 24 k-points): 15 s (bands at 2 k-points) and 18 s (bands at 5 k-points) on 4 vCPUs (AMD EPYC).", "r²SCAN single point with band energies, 2 runs (28 atoms, 108 k-points): 10 s (bands at 15 k-points) and 18 s (bands at 53 k-points) on 16 vCPUs (AMD EPYC).", "r²SCAN DFPT permittivity and Born charges with their ground state (28 atoms, 56 k-points, 224-point k-mesh for the field's response in a reduced basis): 7.8 min on 16 vCPUs (Intel Xeon).", "BSE@r²SCAN singlet and triplet excitons with their ground state and RPA screening, 4 runs (28 atoms, 28 valence and 2 conduction bands, 299 empty bands in the screening, 50 eV screening cutoff): from 3.7 min (24 k-points) to 10 min (81 k-points) on 16 vCPUs, summing to 24 min.", "BSE@r²SCAN singlet and triplet excitons with their ground state and RPA screening, 2 runs (28 atoms, 28 valence and 2 conduction bands, 299 empty bands in the screening, 50 eV screening cutoff): 96 min (208 k-points) and 2.8 h (320 k-points) on 60 vCPUs (AMD EPYC).", "BSE@r²SCAN singlet and triplet excitons with their ground state and RPA screening (28 atoms, 24 k-points, 48 valence and 32 conduction bands, 975 empty bands in the screening, 110 eV screening cutoff): 16 min on 32 vCPUs (AMD EPYC).", "BSE@G₀W₀@r²SCAN singlet exciton with its quasiparticle energies and ground state (28 atoms, 24 k-points, 28 valence and 2 conduction bands, 845 empty bands in the screening, 100 eV screening cutoff): 51 min on 16 vCPUs (Intel Xeon).", "r²SCAN+SOC single point with band energies (28 atoms, 24 k-points, with a search for the band edges over many further k-points): 46 s on 16 vCPUs (AMD EPYC).", "Together these used 299 vCPU-hours."]}}